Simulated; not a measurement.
{"formula": "Ru2TiGe", "space_group": "Fm-3m", "property": "orbital make-up of the electronic states", "method": {"name": "r²SCAN, with Löwdin's projections of the states", "program": "our DFT code", "known_error": "In our tests on 61 crystals, our DFT code and VASP agreed within 0.05 eV on a centre and 1 point on a share nine times in ten, but another choice of orbitals often changes a share by 10 to 60% of itself, and typically moves a centre by 0.1 eV, or by 0.3 for an early metal's d and 0.7 for a metal's p."}, "notes": ["Our DFT code projects the states on free atoms' orbitals, made orthogonal by Löwdin's method, and our own script averages over energy, so counts and shares are approximate.", "A shell's centre is the mean energy of the middle 80% of its filled states, over all its element's atoms, and its marks are the means around their 10% and 90% points. Its count includes its share of the bonds, so a formally empty shell has one too.", "Energies are from the valence-band top, and states are counted down to −12 eV, or −17 for Ti 3d, Ge 4s and Ge 4p. A shell may have gaps between its marks, so its centre is a mean and needn't be a level. Weight in a distant band can pull a mark far out, and the centre too.", "The shares of the highest filled and the lowest empty state are means over any states that are degenerate with them. Those within 0.3 eV can differ, since a flatter band nearby can outweigh that state.", "The rest of the states lies in shells that aren't named, such as most elements' outer s, or in no orbital, as between the atoms. Most metals' empty p shells aren't projected on, so their neighbours' counts and shares take in part of that weight.", "The remaining notes are on the crystal's structure and ground state.", "In an intermetallic compound, boride, carbide or silicide of a transition metal, the gap in r²SCAN can be too wide as well as too narrow."], "structure": {"cell": {"a": 6.039}, "sites": [["Ru", "8c", 0.25, 0.25, 0.25], ["Ti", "4a", 0, 0, 0], ["Ge", "4b", 0.5, 0.5, 0.5]], "relaxed_in": "r²SCAN", "starting_structure": "a calculated one from the Materials Cloud three-dimensional crystals database, as copied in the data set Massive Atomic Diversity"}, "values": {"filled_shells": {"Ru 4d": {"electrons_per_atom": 7.5, "centre_eV": -3.38, "lower_mark_eV": -5.8, "upper_mark_eV": -1.7}, "Ti 3d": {"electrons_per_atom": 2.8, "centre_eV": -3.33, "lower_mark_eV": -6.0, "upper_mark_eV": -1.8}, "Ge 4s": {"electrons_per_atom": 1.3, "centre_eV": -10.63, "lower_mark_eV": -11.4, "upper_mark_eV": -5.4}, "Ge 4p": {"electrons_per_atom": 2.8, "centre_eV": -5.18, "lower_mark_eV": -6.8, "upper_mark_eV": -2.3}}, "shares_within_0.3_eV_of_the_valence_band_top_percent": {"Ru 4d": 53, "Ti 3d": 36, "Ge 4p": 2, "the rest": 9}, "shares_within_0.3_eV_of_the_conduction_band_bottom_percent": {"Ru 4d": 49, "Ti 3d": 48, "Ge 4p": 1, "the rest": 2}, "shares_of_the_highest_filled_state_percent": {"Ti 3d": 45, "Ru 4d": 45, "the rest": 10}, "shares_of_the_lowest_empty_state_percent": {"Ti 3d": 97, "the rest": 3}}, "ground_state": {"method": "r²SCAN", "program": "our DFT code", "energy_above_hull_meV_per_atom": 0, "magnetic_order": "none"}, "run_times": {"this_property": ["Our DFT code, r²SCAN single point with density of states (4 atoms, 10×10×10 k-mesh, 16×16×16 k-mesh for the density of states): 6 s on 4 vCPUs (AMD EPYC)."]}}